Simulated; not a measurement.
{"formula": "LaYPt10", "space_group": "Pmmm", "property": "electric field gradients and quadrupole couplings", "method": {"name": "r²SCAN", "program": "dft", "known_error": "These runs use's own PAW data, which differ from the ground state's."}, "notes": ["The gradients are for atoms at rest. Vzz is the tensor's principal value of largest size. A coupling is the size of eQVzz/h, for the isotope's tabulated quadrupole moment Q (Stone, IAEA, INDC(NDS)-0833, 2021). A site's number counts its element's sites in the structure's order.", "Spin–orbit coupling is left out, which can move the gradients at and beside Pt. In our tests it moved some heavy elements' by next to nothing, and Bi's in Bi₂Se₃ by over half."], "caution": "Some of these results are doubtful; see the notes after them.", "values": {"sites": {"La": {"Vzz_1e21_V_per_m2": 14.7, "asymmetry": 0.01, "isotope": "139La", "quadrupole_coupling_size_MHz": 73.5, "highest_NQR_line_MHz": 15.7}, "Y": {"Vzz_1e21_V_per_m2": 10.3, "asymmetry": 0.03}, "Pt1": {"Vzz_1e21_V_per_m2": 15.1, "asymmetry": 0.95, "Vzz_axis": "along b"}, "Pt2": {"Vzz_1e21_V_per_m2": -18.6, "asymmetry": 0.93, "Vzz_axis": "along c"}, "Pt3": {"Vzz_1e21_V_per_m2": -13.7, "asymmetry": 0.03, "Vzz_axis": "along a"}, "Pt4": {"Vzz_1e21_V_per_m2": -15.2, "asymmetry": 0.04, "Vzz_axis": "along a"}, "Pt5": {"Vzz_1e21_V_per_m2": 16.3, "asymmetry": 0.99}}}, "structure": {"cell": {"a": 4.419, "b": 5.362, "c": 9.296}, "sites": [["La", "1a", 0, 0, 0], ["Y", "1g", 0, 0.5, 0.5], ["Pt", "1d", 0.5, 0, 0.5], ["Pt", "1f", 0.5, 0.5, 0], ["Pt", "2q", 0, 0, 0.3374], ["Pt", "2r", 0, 0.5, 0.1715], ["Pt", "4v", 0.5, 0.2512, 0.253]], "relaxed_in": "r²SCAN", "starting_structure": "a calculated one from the Alexandria database"}, "ground_state": {"method": "r²SCAN", "program": "dft", "energy_above_hull_meV_per_atom": 1, "magnetic_order": "none"}, "notes_on_the_results": {"notes": ["By Löwdin's projections in the DFT code, Pt2's d orbitals hold 8.96 electrons, and dxy + dx²−y² − (dxz + dyz)/2 − dz² is +0.16, with z along the axis of Vzz; Pt4's d orbitals hold 8.98 electrons, and dxy + dx²−y² − (dxz + dyz)/2 − dz² is +0.22, with z along the axis of Vzz; Pt5's d orbitals hold 8.95 electrons, and dxy + dx²−y² − (dxz + dyz)/2 − dz² is −0.19, with z along the axis of Vzz. These counts move charge from anions to cations, so they compare only between sites with like neighbours, and to about 0.03 electron. A positive imbalance makes Vzz more positive, but uneven p orbitals, which aren't counted, often outweigh it.", "The gradient at Pt1, Pt2, Pt3, Pt4 and Pt5 is what is left of large parts that cancel.", "At La and Y, a coarser mesh of k-points may change the gradient by up to a quarter, or by 0.04 × 10²¹ V/m² where it is small.", "We haven't compared a gradient at Pt1, Pt2, Pt3, Pt4 and Pt5 with measurement, so the known error doesn't cover it.", "Where the asymmetry is near 1, Vzz's sign and axis say little."]}, "run_times": {"this_property": ["r²SCAN single point with electric field gradients (12 atoms, 880 k-points): 3.2 min on 4 vCPUs (Intel Xeon).", "r²SCAN single point with electric field gradients on a coarser k-mesh as a check (12 atoms, 392 k-points): 64 s on 4 vCPUs (Intel Xeon).", "r²SCAN single point (12 atoms, 392 k-points): 35 s on 4 vCPUs (AMD EPYC).", "Together these used 19 vCPU-minutes."]}}